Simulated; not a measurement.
{"formula": "LaSc2Ag2", "space_group": "P4/mbm", "property": "a calculation that gave no result", "of": {"calculation": "magnetocrystalline anisotropy", "settings": {"functional": "r2SCAN", "self-consistent": false}}, "method": {"name": "magnetocrystalline anisotropy, for the crystal as relaxed in r²SCAN", "program": "dft"}, "caution": "The crystal's structure or ground state is in some doubt; see the notes after the results.", "structure": {"cell": {"a": 8.171, "c": 3.594}, "sites": [["La", "2a", 0, 0, 0], ["Sc", "4h", 0.1594, 0.6594, 0.5], ["Ag", "4g", 0.3747, 0.8747, 0]], "relaxed_in": "r²SCAN", "starting_structure": "a calculated one from the Alexandria database"}, "ground_state": {"method": "r²SCAN", "program": "dft", "energy_above_hull_meV_per_atom": 121, "magnetic_order": "antiferromagnetic"}, "notes_on_the_results": {"notes": ["The anisotropy is not settled, since the spins' response to spin–orbit coupling could not be solved.", "The remaining notes are on the crystal's structure and ground state.", "Only some starts reach its moments, and DFT often gives such a metal moments that the real one lacks, so this one's may not be real."]}, "run_times": {"this_calculation": ["r²SCAN single point with force-theorem magnetic anisotropy, stopped by an error, 2 runs (20 atoms, 108 k-points, spin-polarised): 3.0 to 3.9 min each on 16 vCPUs (Intel Xeon)."]}}